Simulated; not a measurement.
{"formula": "Ru2FeGa", "space_group": "Fm-3m", "property": "plasma frequency and Fermi velocity", "method": {"name": "r²SCAN", "program": "The DFT code and BoltzTraP2 26.3.1", "known_error": "In our tests on 28 metals, its plasma frequencies missed the measured ones by 13% in the median and were mostly too high, most of all in the magnets Fe and FeSn, at 1.7 and 2.6 times the measured."}, "notes": ["BoltzTraP2 interpolated the bands from 1513 irreducible k-points. The sums over the Fermi surface are at 300 K, without spin–orbit coupling, averaged over magnetic domains. The plasma frequency is Drude's, unscreened. All electrons are taken to have one mean free path λ, which isn't calculated. Correlations that make electrons heavier are left out.", "These are the figures of the magnetic order that is given, and can change much with that order.", "The remaining notes are on the crystal's structure and ground state.", "r²SCAN can give a metal moments that are too large, or that the real one lacks, and can choose the wrong order."], "caution": "The crystal's structure or ground state is in some doubt; see the notes after the results.", "structure": {"cell": {"a": 5.952}, "sites": [["Ru", "8c", 0.25, 0.25, 0.25], ["Fe", "4a", 0, 0, 0], ["Ga", "4b", 0.5, 0.5, 0.5]], "relaxed_in": "r²SCAN", "starting_structure": "a calculated one from the Materials Project"}, "values": {"plasma_frequency_eV": 4.15, "rms_fermi_velocity_1e5_m_per_s": 3.57, "resistivity_times_mean_free_path_1e-16_ohm_m2": 11.2}, "ground_state": {"method": "r²SCAN", "program": "dft", "energy_above_hull_meV_per_atom": 0, "magnetic_order": "antiferromagnetic"}, "notes_on_the_results": {"notes": ["On their own k-mesh, these sums have 0.68 states per eV and atom at the Fermi level.", "The remaining notes are on the crystal's structure and ground state.", "In its magnetic order, a distortion strains the crystal by up to 0.2%, which is averaged out in the structure that is given."]}, "run_times": {"this_property": ["r²SCAN single point with band energies, 8 runs (8 atoms, 864 k-points, spin-polarised): from 12 s (bands at 98 k-points) to 27 s (bands at 757 k-points) on 16 vCPUs (AMD EPYC), summing to 2.6 min.", "BoltzTraP2, band interpolation and Boltzmann transport, 4 runs (8 atoms): from 6 s (14 bands, 98 irreducible k-points) to 23 s (14 bands, 1,513 irreducible k-points) on 4 vCPUs (Intel Xeon), summing to 42 s.", "Together these used 45 vCPU-minutes."]}}